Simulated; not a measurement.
{"formula": "MgCdSi2P4", "space_group": "I-4", "property": "point defect", "of": {"defect": "In on Cd's site"}, "method": {"name": "r²SCAN supercell at one k-point, searched from several starting structures in PBEsol, corrected for its size, and set against HSE06's band edges", "program": "VASP 6.6.1, with our DFT code for the band edges and the permittivity, and pydefect 0.10.1 for the correction", "known_error": "Twenty donors' levels were 0.15 eV from measured ones on average, but the seven deeper than 0.1 eV were 0.4 off and the worst 1.4; formation energies were 0.5 eV off for Schottky and Frenkel pairs, nearly all in halides, and a like calculation of neutral oxygen vacancies was 0.8 eV off."}, "notes": ["Charges from +1 to −1 were calculated, in a supercell of 48 atoms whose images lie 10.4 Å apart. There, at one mean-value k-point, away from Γ, VASP relaxed eight defect structures with PBEsol, and then, with r²SCAN, the best at each charge that the defect held. A relaxation stops, often at its first step in the second functional, once it is predicted to gain under 4 meV more in the first or 8 meV in the second, and that gain is counted. One that runs out of steps may have up to 50 meV left. The size correction (after Kumagai and Oba) uses a static permittivity of 10.9 to 11.1 by axis.", "Only the nearest neighbours are listed, so longer bonds may be left out.", "The remaining notes are on the crystal's structure and ground state.", "The gap in r²SCAN is typically 20 to 30% too narrow, by our tests."], "caution": "Some of these results are doubtful; see the notes after them.", "values": {"host_band_gap_eV": 2.11, "stable_charges": [1, 0], "transition_levels": [{"charges": "+1/0", "above_valence_band_eV": 2.07, "below_conduction_band_eV": 0.04, "kind": "shallow donor"}], "formation_energy_with_fermi_level_at_valence_band_top_eV": {"+1": -1.18, "0": 0.89}, "formation_energy_with_fermi_level_in_mid_gap_eV": -0.12, "growth_for_these_energies": {"favours_the_defect": "most", "chemical_potentials_from_elements_at_0_K_eV": {"In": -0.39, "Cd": -0.45}, "in_equilibrium_with": ["solid MgSiP₂ from the Materials Project", "solid InP from the Materials Project", "solid SiP from the Materials Project"]}}, "structure": {"cell": {"a": 5.702, "c": 10.355}, "sites": [["Mg", "2a", 0, 0, 0], ["Cd", "2c", 0, 0.5, 0.25], ["Si", "2b", 0, 0, 0.5], ["Si", "2d", 0, 0.5, 0.75], ["P", "8g", 0.2056, 0.253, 0.6231]], "relaxed_in": "r²SCAN", "starting_structure": "a calculated one from the Open Quantum Materials Database"}, "ground_state": {"method": "r²SCAN", "program": "our DFT code", "energy_above_hull_meV_per_atom": 0, "magnetic_order": "none"}, "notes_on_the_results": {"notes": ["Aligned by the mean electrostatic potential, HSE06's valence-band top lies 0.30 eV below r²SCAN's, and its conduction-band bottom 0.08 eV above r²SCAN's, whose gap is 1.73 eV with the supercell's settings. Unless it is said below, a deep level stays put while those edges move, so its depth changes by that edge's shift.", "The level (+1/0) is shallow: no deeper state of its electron was found by a search that began in PBEsol, and a hydrogen-like model with a calculated band mass of 0.4 free-electron masses binds it by roughly 0.044 eV.", "At a charge of +1, it has 4 P at 2.56 Å, where Cd had 4 P at 2.57 Å.", "With the Fermi level at the valence-band top, the formation energy is 3.58 eV at a charge of −1. By these runs that charge is never stable, and in a larger cell the defect may not keep it.", "With the Fermi level less than 1.18 eV above the valence-band top its energy is below zero, so it would form until it had pushed the Fermi level back."]}, "run_times": {"this_property": ["Our DFT code, r²SCAN single point (8 atoms, 4×4×4 k-mesh): 4 s on 4 vCPUs (AMD EPYC 9R05).", "Our DFT code, HSE06 single point with band energies (8 atoms, 4×4×4 k-mesh, bands at 2 k-points): 31 s on 16 vCPUs (AMD EPYC).", "Our DFT code, r²SCAN single point with band energies (8 atoms, 5×5×5 k-mesh, bands at 4 k-points): 8 s on 4 vCPUs (Intel Xeon 6975P-C).", "Our DFT code, r²SCAN DFPT Γ-point phonons, permittivity and Born charges with their ground state (8 atoms, 5×5×5 k-mesh, further k-points of its own for the field's response): 2.2 min on 4 vCPUs (Intel Xeon Platinum 8488C).", "pydefect, finite-size charge corrections, 8 runs: 2 to 3 s each on 4 vCPUs, summing to 18 s.", "Its runs, timed or not, include those on the perfect crystal, and any on an element, but not those behind its hull of competing phases."]}}